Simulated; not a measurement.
{"material": "amorphous Si₀.₉Ga₀.₁O₁.₆₇N₀.₁₉ on monolayer MoTe₂", "family": "amorphous insulators on monolayer channels", "design": {"channel": "MoTe2", "host": "Si", "guest": "Ga", "share": 0.1, "nitrogen": 0.1}, "what": "one cell of amorphous Si₀.₉Ga₀.₁O₁.₆₇N₀.₁₉", "formula": "Ga4N8O68Si37", "method": "Quenched from the melt with the learned potential PET-MAD, which also gave the vibrations, and relaxed with its cell in r²SCAN (our DFT code). The gap with vibrations is from one snapshot, so its difference from the gap at rest is noisy. A gap is at Γ. It passes over one filled level for every 20 anions, and up to as many empty ones that are spread over fewer than ten atoms. The optical permittivity is from r²SCAN in VASP.", "check_against_measurements": {"summary": "This method failed its check, against 20 barriers for holes by photoemission on MoS₂ and WS₂ of one or more layers. A change of insulator was 1.31 eV off (root mean square), where 0.5 was allowed and predicting no change gives 1.28. The values were 1.0 eV off, and the worst, one each of TiO₂ and ZnO, 2.5 eV. Three changes of channel on silica were 0.95 eV off, against 0.57. Six conduction edges by internal photoemission were from 0.4 eV too low to 1.4 eV too high. These figures are from before hydrogen was tethered to the anions in the melt. The channel's gap, which the barrier for electrons subtracts, is unchecked, as are the density, the permittivity and the bonds.", "properties": {}}, "caveats": ["By our own rule, a cell is partly crystallised if its cations' strongest Bragg peak is over half a perfect crystal's. Glassy ones have 0.15 to 0.4 of it, and some lie between.", "The hybrid's gaps of these glasses can miss those of real films by about 2 eV either way. Silica's is 9.9 eV against a measured 8.9 (Afanas'ev and Stesmans, 2000)."], "quench_ps": 13.8, "partly_crystallised": false, "density_g_cm3": 2.3, "optical_permittivity_zz": 2.239, "gap_ev": {"r2scan": 4.605, "hse06": 5.696, "dielectric_dependent_pbe0": 8.393, "dielectric_dependent_pbe0_with_vibrations": 8.6}, "cations": {"Ga": {"anions_around": 3.75, "median_bond_angstrom": 1.829}, "Si": {"anions_around": 3.973, "median_bond_angstrom": 1.629}}, "largest_force_left_ev_angstrom": 0.029, "structure_from_learned_potential": {"lattice_angstrom": [[12.196, 0.0, 0.0], [0.0, 12.196, 0.0], [0.0, 0.0, 12.196]], "sites_fractional": [["O", 0.8961, 0.7929, 0.0273], ["Ga", 0.2771, 0.6252, 0.7055], ["O", 0.7462, 0.8031, 0.176], ["O", 0.7055, 0.0914, 0.1007], ["Si", 0.8159, 0.1219, 0.0368], ["O", 0.1471, 0.7332, 0.0875], ["Si", 0.1844, 0.3615, 0.4279], ["O", 0.5149, 0.2274, 0.1516], ["Si", 0.4301, 0.2081, 0.0526], ["O", 0.1706, 0.1894, 0.8915], ["O", 0.4407, 0.4749, 0.1767], ["Si", 0.4363, 0.8026, 0.114], ["O", 0.4455, 0.776, 0.5342], ["Si", 0.6538, 0.6468, 0.4119], ["O", 0.2425, 0.6917, 0.2778], ["O", 0.7781, 0.6114, 0.3865], ["Si", 0.2565, 0.2896, 0.9239], ["Si", 0.7222, 0.5075, 0.0701], ["N", 0.9582, 0.8809, 0.8355], ["Si", 0.1808, 0.6366, 0.1726], ["O", 0.428, 0.5951, 0.6614], ["O", 0.3608, 0.7105, 0.055], ["N", 0.6327, 0.6587, 0.5548], ["O", 0.1767, 0.3936, 0.9319], ["O", 0.6136, 0.1543, 0.3233], ["Si", 0.0458, 0.561, 0.7875], ["O", 0.7967, 0.3955, 0.0414], ["O", 0.3346, 0.9284, 0.6313], ["Si", 0.1039, 0.4144, 0.66], ["O", 0.0028, 0.8815, 0.6451], ["O", 0.7879, 0.536, 0.6506], ["Si", 0.1419, 0.1724, 0.7599], ["O", 0.5022, 0.1865, 0.9409], ["O", 0.1268, 0.2882, 0.6994], ["O", 0.5464, 0.7365, 0.1534], ["O", 0.4114, 0.2122, 0.545], ["O", 0.5786, 0.9307, 0.2283], ["Si", 0.8356, 0.3301, 0.9222], ["Si", 0.3483, 0.4562, 0.0798], ["O", 0.868, 0.0121, 0.9871], ["O", 0.5076, 0.1493, 0.723], ["O", 0.3186, 0.3846, 0.4353], ["Si", 0.3399, 0.2501, 0.4416], ["Si", 0.9383, 0.7908, 0.7238], ["O", 0.2794, 0.8552, 0.4232], ["Ga", 0.6814, 0.0336, 0.23], ["Si", 0.7331, 0.3027, 0.5362], ["Si", 0.9427, 0.9034, 0.9718], ["O", 0.1357, 0.398, 0.3106], ["O", 0.8174, 0.7551, 0.6731], ["O", 0.1754, 0.9252, 0.7793], ["N", 0.9809, 0.4566, 0.7101], ["Si", 0.0532, 0.4283, 0.9684], ["O", 0.1746, 0.8919, 0.2259], ["O", 0.3849, 0.5182, 0.9681], ["Si", 0.2845, 0.9903, 0.7389], ["Si", 0.7309, 0.6535, 0.6621], ["O", 0.3607, 0.0946, 0.0631], ["O", 0.4585, 0.9017, 0.0266], ["O", 0.5442, 0.3575, 0.3211], ["O", 0.658, 0.652, 0.7725], ["Si", 0.3172, 0.8237, 0.5484], ["Si", 0.1554, 0.8669, 0.0945], ["O", 0.2975, 0.6821, 0.8432], ["Si", 0.2675, 0.8228, 0.2944], ["Si", 0.6277, 0.6543, 0.9011], ["N", 0.3365, 0.3149, 0.0432], ["O", 0.562, 0.5653, 0.3532], ["O", 0.2411, 0.5246, 0.1261], ["O", 0.3789, 0.8454, 0.2259], ["O", 0.2418, 0.1097, 0.6961], ["O", 0.7279, 0.399, 0.4483], ["Si", 0.5, 0.6725, 0.5903], ["O", 0.8961, 0.1853, 0.1238], ["Si", 0.5291, 0.1818, 0.5975], ["Si", 0.515, 0.2356, 0.2822], ["N", 0.0208, 0.5486, 0.9213], ["O", 0.3481, 0.2643, 0.8271], ["O", 0.7007, 0.7441, 0.9652], ["O", 0.7436, 0.0066, 0.3659], ["O", 0.7909, 0.4004, 0.8216], ["Si", 0.7862, 0.7378, 0.0675], ["N", 0.1697, 0.5207, 0.7221], ["Si", 0.6822, 0.1003, 0.4331], ["Ga", 0.8171, 0.4732, 0.3625], ["O", 0.6117, 0.2858, 0.5897], ["Si", 0.6257, 0.8091, 0.2334], ["N", 0.9169, 0.4164, 0.2713], ["Si", 0.3797, 0.6488, 0.9374], ["O", 0.0664, 0.5861, 0.2225], ["O", 0.8019, 0.6085, 0.0985], ["O", 0.5885, 0.0827, 0.527], ["O", 0.2446, 0.7304, 0.6025], ["Si", 0.5454, 0.4738, 0.2574], ["O", 0.6567, 0.4754, 0.1811], ["O", 0.788, 0.2082, 0.9364], ["Si", 0.0456, 0.4575, 0.2341], ["O", 0.0055, 0.6797, 0.7399], ["O", 0.0503, 0.9281, 0.045], ["O", 0.2519, 0.9151, 0.017], ["O", 0.5021, 0.6864, 0.9016], ["Si", 0.8491, 0.4305, 0.7033], ["O", 0.8248, 0.3252, 0.6274], ["O", 0.6484, 0.5366, 0.9644], ["Ga", 0.8994, 0.3265, 0.1507], ["O", 0.2069, 0.227, 0.4395], ["O", 0.3992, 0.1998, 0.3335], ["Si", 0.3601, 0.9838, 0.9862], ["O", 0.0406, 0.4001, 0.1079], ["O", 0.0376, 0.0872, 0.7514], ["O", 0.6309, 0.7647, 0.3576], ["Si", 0.4314, 0.157, 0.8306], ["O", 0.1125, 0.4122, 0.5254], ["O", 0.7687, 0.1885, 0.4778], ["Si", 0.047, 0.9534, 0.7519], ["O", 0.9669, 0.3274, 0.9338], ["N", 0.3695, 0.0269, 0.8495]]}, "structure_after_r2scan": {"lattice_angstrom": [[12.668, 0.012, -0.05], [0.012, 12.079, -0.025], [-0.05, -0.025, 11.883]], "sites_fractional": [["O", 0.8911, 0.7874, 0.0275], ["Ga", 0.2786, 0.6203, 0.699], ["O", 0.7426, 0.8043, 0.1761], ["O", 0.7187, 0.1075, 0.1073], ["Si", 0.827, 0.1245, 0.0408], ["O", 0.1553, 0.7256, 0.0894], ["Si", 0.1855, 0.3536, 0.4243], ["O", 0.5078, 0.2223, 0.1546], ["Si", 0.4198, 0.204, 0.0586], ["O", 0.1693, 0.1897, 0.8944], ["O", 0.4489, 0.4737, 0.1716], ["Si", 0.4375, 0.8025, 0.1098], ["O", 0.4482, 0.7789, 0.5403], ["Si", 0.6508, 0.6504, 0.4096], ["O", 0.2548, 0.6933, 0.2829], ["O", 0.7707, 0.6142, 0.3861], ["Si", 0.2518, 0.2914, 0.9268], ["Si", 0.7234, 0.5009, 0.0736], ["N", 0.9574, 0.8823, 0.8356], ["Si", 0.1908, 0.633, 0.1808], ["O", 0.4273, 0.5881, 0.6541], ["O", 0.3646, 0.7071, 0.0534], ["N", 0.6295, 0.6599, 0.5556], ["O", 0.1747, 0.3963, 0.935], ["O", 0.6113, 0.1542, 0.327], ["Si", 0.0453, 0.5682, 0.7811], ["O", 0.8037, 0.3943, 0.0435], ["O", 0.3315, 0.9297, 0.6338], ["Si", 0.1011, 0.4169, 0.6555], ["O", 0.992, 0.8872, 0.6392], ["O", 0.792, 0.5404, 0.6433], ["Si", 0.1369, 0.174, 0.7602], ["O", 0.488, 0.1835, 0.9447], ["O", 0.1209, 0.2914, 0.701], ["O", 0.5464, 0.7396, 0.1474], ["O", 0.418, 0.2324, 0.5517], ["O", 0.5807, 0.9368, 0.214], ["Si", 0.8451, 0.3317, 0.9203], ["Si", 0.351, 0.454, 0.082], ["O", 0.8724, 0.0075, 1.0], ["O", 0.5025, 0.1545, 0.7285], ["O", 0.313, 0.3864, 0.4267], ["Si", 0.3426, 0.2535, 0.4453], ["Si", 0.932, 0.7945, 0.7196], ["O", 0.2897, 0.864, 0.4227], ["Ga", 0.6817, 0.0372, 0.2293], ["Si", 0.7326, 0.3011, 0.5358], ["Si", 0.943, 0.8979, 0.9763], ["O", 0.1321, 0.3797, 0.3041], ["O", 0.812, 0.7582, 0.6762], ["O", 0.1669, 0.9252, 0.7717], ["N", 0.9817, 0.4614, 0.7017], ["Si", 0.0547, 0.4342, 0.966], ["O", 0.1836, 0.8918, 0.2244], ["O", 0.3808, 0.5125, 0.9638], ["Si", 0.2734, 0.9922, 0.7367], ["Si", 0.7293, 0.6545, 0.6609], ["O", 0.3519, 0.0906, 0.0695], ["O", 0.4501, 0.9015, 0.0183], ["O", 0.5379, 0.3562, 0.3275], ["O", 0.6588, 0.6439, 0.7721], ["Si", 0.3231, 0.8242, 0.5486], ["Si", 0.1582, 0.8608, 0.0923], ["O", 0.3077, 0.6823, 0.8361], ["Si", 0.2768, 0.8264, 0.2932], ["Si", 0.6273, 0.6466, 0.9027], ["N", 0.3313, 0.3129, 0.0487], ["O", 0.5629, 0.5672, 0.3504], ["O", 0.2499, 0.5214, 0.1345], ["O", 0.3839, 0.8485, 0.224], ["O", 0.2311, 0.1115, 0.6911], ["O", 0.7286, 0.3907, 0.4372], ["Si", 0.5004, 0.6705, 0.5913], ["O", 0.9088, 0.189, 0.1251], ["Si", 0.5299, 0.1909, 0.6029], ["Si", 0.5121, 0.2321, 0.2881], ["N", 0.025, 0.5561, 0.9181], ["O", 0.3396, 0.267, 0.8268], ["O", 0.6991, 0.7388, 0.9651], ["O", 0.7302, 0.9987, 0.3717], ["O", 0.8005, 0.4065, 0.8204], ["Si", 0.7837, 0.7352, 0.0684], ["N", 0.1648, 0.526, 0.7158], ["Si", 0.6736, 0.0954, 0.4399], ["Ga", 0.8172, 0.4772, 0.3641], ["O", 0.6171, 0.2895, 0.5961], ["Si", 0.6242, 0.8137, 0.2277], ["N", 0.922, 0.4258, 0.2769], ["Si", 0.3846, 0.644, 0.9336], ["O", 0.0826, 0.5853, 0.2381], ["O", 0.7969, 0.6053, 0.1045], ["O", 0.5803, 0.0858, 0.5328], ["O", 0.2516, 0.7274, 0.5942], ["Si", 0.5482, 0.4697, 0.2573], ["O", 0.6592, 0.4636, 0.1847], ["O", 0.8035, 0.2067, 0.9324], ["Si", 0.0482, 0.4587, 0.2396], ["O", 0.0007, 0.6842, 0.729], ["O", 0.0505, 0.9155, 0.0479], ["O", 0.2471, 0.9113, 0.0103], ["O", 0.5055, 0.6757, 0.9022], ["Si", 0.854, 0.4354, 0.6978], ["O", 0.8269, 0.328, 0.6222], ["O", 0.6497, 0.5282, 0.9666], ["Ga", 0.9065, 0.331, 0.1553], ["O", 0.2163, 0.2216, 0.4472], ["O", 0.4015, 0.1941, 0.3402], ["Si", 0.3515, 0.9826, 0.985], ["O", 0.0387, 0.4086, 0.1079], ["O", 0.0352, 0.09, 0.752], ["O", 0.6263, 0.7696, 0.3554], ["Si", 0.4202, 0.159, 0.8307], ["O", 0.1134, 0.4088, 0.5189], ["O", 0.7612, 0.1801, 0.4857], ["Si", 0.042, 0.9549, 0.7491], ["O", 0.9714, 0.3324, 0.9299], ["N", 0.3568, 0.0304, 0.8475]]}, "run_times": ["r²SCAN and HSE06 on the channel in our DFT code, 2 runs (3 to 12 atoms): 17 to 235 s each on 16 vCPUs (AMD EPYC, Intel Xeon).", "melt, quench and vibrations of the glass with PET-MAD, 6 runs (117 atoms): 2,548 to 3,934 s each on 4 vCPUs (AMD EPYC).", "r²SCAN relaxation of the glass in our DFT code, 6 runs (117 atoms): 154 to 211 s each on 16 vCPUs (AMD EPYC).", "levels of the glass in our DFT code, once with HSE06 and twice with dielectric-dependent PBE0, 6 runs (117 atoms): 202 to 371 s each on 16 vCPUs (AMD EPYC).", "melt and quench of the film with PET-MAD, 16 runs (174 atoms): 1,606 to 3,369 s each on 4 vCPUs (AMD EPYC, Intel Xeon).", "relaxation of the sheet on the film with PET-MAD and D3, 16 runs (210 atoms): 471 to 1,171 s each on 4 vCPUs (AMD EPYC, Intel Xeon).", "r²SCAN+rVV10 relaxation of the stack in our DFT code, 16 runs (210 atoms): 83 to 332 s each on 16 vCPUs (AMD EPYC)."]}